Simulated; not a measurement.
{"formula": "Sr3V2O8", "space_group": "R-3m", "property": "surface energy and band edges", "of": {"face": "(0 1 -1 5)", "termination": "O, with 2 O at 0.16 Å beneath it as cut"}, "method": {"name": "r²SCAN on a slab, with HSE06 for the band edges that are marked so", "program": "dft", "known_error": "In our tests on ten faces, ionisation energies were on average 0.4 eV off in HSE06 and 0.8 in r²SCAN, and up to 1.1 and 1.7 too low (MgO), and seven faces' affinities 0.3 and 0.4 eV off on average, and up to 0.9 and 1.2; the surface energy is untested."}, "notes": ["The band edges are the crystal's own, and leave out the face's states in the gap.", "The slab is bare and stoichiometric. A learned potential (PET-OMat) chose its cut and starting positions, from which r²SCAN relaxed it, with its middle held. A reconstruction may have been missed.", "The remaining notes are on the crystal's structure and ground state.", "In our tests on thirteen oxides of pentavalent V, the gap in r²SCAN was from 13% narrower than the measured one to 30% wider, and more often wider."], "structure": {"cell": {"a": 5.609, "c": 20.119}, "sites": [["Sr", "3a", 0, 0, 0], ["Sr", "6c", 0, 0, 0.202], ["V", "6c", 0, 0, 0.4061], ["O", "6c", 0, 0, 0.322], ["O", "18h", 0.1659, 0.8341, 0.5652]], "relaxed_in": "r²SCAN", "starting_structure": "a measured one from the Crystallography Open Database", "slab": {"atoms": 78, "thickness_A": 18.6, "surface_cell": {"a": 5.61, "b": 10.88, "gamma": 75.1}}}, "values": {"surface_energy_J_per_m2": 0.73, "ionisation_energy_eV": 6.81, "electron_affinity_eV": 2.71, "ionisation_energy_hse06_eV": 7.51, "electron_affinity_hse06_eV": 2.23, "gap_at_face_eV": 3.98, "filled_surface_states_above_valence_top_eV": 0.12, "tensile_surface_stress_averaged_over_directions_N_per_m": 0.9, "outer_atoms_move_out_from_slab_middle_A": {"O": 0.03}}, "ground_state": {"method": "r²SCAN", "program": "dft", "energy_above_hull_meV_per_atom": 0, "magnetic_order": "none"}, "notes_on_the_results": {"notes": ["The cut breaks 20.3 Sr–O (2.41 to 2.87 Å) bonds per nm², besides 3.4 Sr–O (3.25 Å) contacts, for the two new faces together."]}, "run_times": {"this_property": ["The learned potential PET-OMat, first guess at the structure, which DFT may not use (13 atoms): 15 s on 4 vCPUs (AMD EPYC).", "The learned potential PET-OMat, screening and relaxations of candidate slabs, 3 runs (at most 128 atoms): from 2.6 min (1 face) to 6.4 min (14 faces) on 16 vCPUs, summing to 12 min.", "r²SCAN relaxation in a fixed cell, 5 runs (cell with vacuum): from 20 s (39 atoms, 9 k-points, 5 steps) to 11 min (130 atoms, 6 k-points, 8 steps) on 16 vCPUs (AMD EPYC), summing to 28 min.", "r²SCAN relaxation in a fixed cell (26 atoms, 9 k-points, cell with vacuum, 5 steps): 39 s on 4 vCPUs (AMD EPYC).", "r²SCAN single point, 5 runs (cell with vacuum): from 22 s (52 atoms, 8 k-points) to 4.2 min (130 atoms, 6 k-points) on 16 vCPUs (AMD EPYC), summing to 6.8 min.", "r²SCAN single point, 6 runs: from 3 s (13 atoms, 4×4×4 k-mesh) to 18 s (39 atoms, 16 k-points, cell with vacuum) on 4 vCPUs (AMD EPYC), summing to 58 s.", "r²SCAN single point with band energies, 3 runs (cell with vacuum): from 13 s (39 atoms, 16 k-points, bands at 12 k-points) to 5.8 min (130 atoms, 6 k-points, bands at 17 k-points) on 16 vCPUs, summing to 9.1 min.", "r²SCAN single point with band energies, 2 runs (13 atoms, bands at 1 k-point): 3 s (36 k-points) and 4 s (49 k-points) on 4 vCPUs (AMD EPYC).", "HSE06 single point with band energies (13 atoms, 36 k-points, bands at 3 k-points): 16 s on 16 vCPUs (AMD EPYC).", "HSE06 single point, 2 runs (9 k-points, cell with vacuum): 77 s (26 atoms) and 39 min (52 atoms) on 16 vCPUs (AMD EPYC).", "Together these used 26 vCPU-hours.", "These runs were for 3 cuts of its faces together."]}}